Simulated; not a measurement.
{"formula": "CaCo(PO4)2", "space_group": "C2/m", "property": "Bader charges", "method": {"name": "r²SCAN+U (U = 2.3 eV on Co), with Bader's analysis of the density", "program": "our DFT code", "known_error": "In our tests on over 100 crystals, our DFT code's and VASP's mean charges of an element differed by 0.01 e in the median, and by about 0.3 e at most, in perchlorates, where our DFT code's match a calculation with all the electrons."}, "notes": ["Sites are numbered by element in the order of the structure's list, and are given only where an element's atoms differ by 0.05 e or more.", "A Bader charge is not an oxidation state: in a salt it's usually smaller, and in an alloy it also counts how the atoms share the space.", "Our own script averages the atoms' charges, and gives any maximum of the density on a bond between two like atoms of a non-metal or metalloid to those atoms.", "Electrons between the atoms, as in an electride, count as an atom's unless the density has a maximum there.", "The remaining notes are on the crystal's structure and ground state.", "r²SCAN+U can choose the wrong magnetic order, or give one to a crystal that really has none."], "caution": "The crystal's structure or ground state is in some doubt; see the notes after the results.", "structure": {"cell": {"a": 7.834, "b": 5.276, "c": 6.972, "beta": 93.13}, "sites": [["Ca", "2a", 0, 0, 0], ["Co", "2c", 0, 0, 0.5], ["P", "4i", 0.3648, 0, 0.725], ["O", "4i", 0.2329, 0, 0.5529], ["O", "4i", 0.2876, 0, 0.9216], ["O", "8j", 0.0272, 0.2572, 0.2854]], "relaxed_in": "r²SCAN+U (U = 2.3 eV on Co)", "starting_structure": "a calculated one from the Open Quantum Materials Database"}, "values": {"mean_charges_e": {"Ca": 1.69, "Co": 1.88, "P": 3.88, "O": -1.42}, "charges_of_unlike_sites_e": {"O1": -1.36, "O2": -1.4, "O3": -1.45}, "mean_basin_volumes_Å3": {"Ca": 12.2, "Co": 7.4, "P": 2.8, "O": 14.8}}, "ground_state": {"method": "r²SCAN+U", "program": "our DFT code", "energy_above_hull_meV_per_atom": 98, "magnetic_order": "ferromagnetic"}, "notes_on_the_results": {"notes": ["The remaining notes are on the crystal's structure and ground state.", "The ground state's Fermi level lies about 0.4 eV below a gap of about 0.9 eV, with 1 hole between them for every 12 atoms.", "The crystal comes out as a metal with its U, which suits insulators: a U favours moments, and an order of charges or orbitals that would open a gap can be missed."]}, "run_times": {"this_property": ["Our DFT code, r²SCAN+U single point with Bader charges (12 atoms, 675 k-points, spin-polarised): 65 s on 16 vCPUs (AMD EPYC)."]}}